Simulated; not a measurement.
{"material": "amorphous Si₂₁As₁₃Se₆₆", "family": "infrared chalcogenide glasses", "design": {"base": "Se", "second": "Si", "second_percent": 21, "third": "As", "third_percent": 13, "fourth": null, "fourth_percent": 0}, "nominal_atomic_percent": {"As": 13.0, "Se": 66.0, "Si": 21.0}, "method": "One cell of this glass, which learned potentials quenched from the melt and DFT then relaxed. One cell's values scatter about the glass's. The melts were cooled under a load, which was chosen to bring six trial glasses near their measured densities. So fast a quench leaves more disorder than a real glass has, and the composition may really crystallise or unmix. VASP then calculated the cells in r²SCAN+rVV10 at one k-point, without spin. A cell counts as relaxed if no force is over 0.15 eV/Å. A learned potential proposes how the ions follow a strain or a field, and directions in which it slides are pinned. That can leave one cell's modulus a fifth too high. The moduli are Voigt's averages, an upper bound. Neighbours are counted within 0.4 Å of the sum of their covalent radii but not across four-membered rings, and their means are over the atoms. The mean bond length averages each kind of bond's median. The formation energy is from the elements' crystals and molecules, whose runs had their own cutoff and k-meshes, with no correction. The electrons' responses are plain r²SCAN's. The spectrum is of independent electrons on a finer mesh, with the empty bands raised by HSE06's shift. Tauc's line is fitted where α is 100,000 to 400,000 per cm. The index is at 1550 nm, from that spectrum alone. The index leaves out the defects' absorption, below the Tauc gap or under 0.25 eV in r²SCAN. A nearly gapless cell's index can be a fifth from the others'.", "check_against_measurements": {"summary": "Against measurements on chalcogenide films and glasses, this method's mean error, and its root-mean-square error in a change, were: density 3% low and 4% (32 cases, and 1 with no value); Young's modulus 14% low and 20% (32 cases); index 7% high and 11% (18 cases); dielectric constant κ 4% high and 24% (8 cases, and 2 with no value); Tauc gap 22% low and 29% (27 cases). Over amorphous materials of all sorts, they were 1% high and 2% for 50 bond lengths, and 1% high and 13% for 53 coordination numbers. Between like materials the Tauc gap did no better than predicting no change. There were too few cases to judge dielectric constant κ. No formation energy or thermal conductivity was compared.", "properties": {"density": {"bar": "met", "least_change_taken_as_resolved": "10%"}, "Young's modulus": {"bar": "missed, with an error in a change of 20%, against a bar of 13% and 44% for predicting no change", "least_change_taken_as_resolved": "22%"}, "refractive index": {"bar": "missed, with an error in a change of 11%, against a bar of 3.5% and 22% for predicting no change", "least_change_taken_as_resolved": "13%"}, "mean bond length": {"bar": "missed, with an error in a change of 2.7% among films, against a bar of 2% and 22% for predicting no change", "least_change_taken_as_resolved": "4%"}, "mean coordination number": {"bar": "missed, with an error in a change of 13% (15% among films), against a bar of 10% and 69% for predicting no change", "least_change_taken_as_resolved": "17%"}}, "failed": {"Tauc gap, between like materials": "an error in a change of 29%, against a bar of 9% and 24% for predicting no change"}}, "atoms_in_the_cell": {"As": 12, "Se": 65, "Si": 21}, "density_g_per_cm3": 3.677, "mean_coordination": 2.551, "mean_bond_length_angstrom": 2.334, "formation_energy_ev_per_atom": -0.275, "failures": ["It gave no elastic constants. They came out unstable, which this method's noise can cause."], "structure_from_the_learned_potential": {"cubic_cell_side_angstrom": 14.365, "positions_angstrom": {"As": [[10.24, 0.413, 11.152], [3.722, 11.272, 0.199], [13.535, 2.611, 5.864], [4.2, 9.012, 5.726], [8.478, 7.252, 6.835], [6.811, 13.323, 8.438], [6.114, 0.327, 1.938], [3.635, 3.728, 1.402], [12.249, 8.57, 10.796], [10.659, 4.696, 7.158], [9.193, 12.11, 13.672], [12.949, 7.193, 2.146]], "Se": [[6.331, 1.858, 12.231], [9.198, 9.714, 13.136], [5.655, 9.451, 11.989], [1.485, 4.741, 0.709], [11.554, 5.257, 14.219], [3.294, 2.054, 5.429], [10.588, 14.248, 4.037], [1.015, 0.458, 10.831], [3.877, 5.051, 3.457], [2.236, 4.284, 10.791], [13.621, 2.975, 12.552], [12.656, 5.754, 6.345], [0.37, 2.243, 7.962], [1.642, 12.915, 7.69], [12.9, 12.785, 1.538], [4.662, 6.943, 6.887], [2.094, 12.486, 1.503], [6.953, 11.907, 0.175], [10.87, 7.803, 3.237], [10.254, 7.219, 10.415], [4.477, 2.391, 9.183], [9.577, 11.272, 2.574], [11.144, 2.472, 6.386], [2.978, 8.136, 10.079], [12.841, 4.803, 9.872], [1.993, 1.197, 14.3], [4.205, 6.143, 12.994], [0.412, 6.796, 12.424], [7.71, 5.022, 13.824], [8.404, 12.253, 6.892], [6.311, 2.647, 2.643], [0.142, 11.483, 10.925], [10.065, 2.281, 12.781], [2.71, 1.599, 2.161], [6.425, 3.411, 6.161], [1.976, 9.231, 6.742], [13.66, 8.417, 8.802], [9.851, 3.573, 2.394], [1.426, 5.584, 7.524], [6.02, 8.356, 0.909], [6.774, 13.417, 3.887], [10.468, 8.627, 7.021], [12.063, 13.827, 12.465], [3.571, 12.987, 12.831], [11.132, 10.594, 10.066], [13.753, 0.228, 5.332], [9.088, 7.33, 1.751], [8.402, 0.404, 1.065], [1.939, 11.223, 3.492], [5.168, 14.0, 6.813], [13.36, 10.493, 1.164], [7.53, 9.414, 9.175], [13.1, 1.962, 1.469], [7.872, 4.211, 10.18], [7.437, 8.862, 5.314], [9.218, 5.509, 5.358], [13.315, 5.038, 3.149], [4.963, 10.719, 7.271], [3.82, 12.164, 10.623], [12.689, 11.114, 4.807], [2.463, 9.282, 13.978], [8.546, 13.136, 11.56], [0.052, 8.079, 3.866], [12.418, 13.77, 8.702], [8.015, 1.059, 8.699]], "Si": [[14.287, 0.065, 7.525], [7.028, 9.782, 13.771], [11.991, 3.937, 1.701], [13.472, 13.516, 10.721], [13.719, 6.21, 8.299], [0.124, 4.748, 11.45], [8.11, 3.312, 12.307], [0.432, 2.84, 0.142], [2.684, 7.412, 7.915], [11.493, 12.304, 3.283], [2.497, 6.413, 11.508], [8.794, 13.406, 2.87], [4.955, 3.276, 4.403], [9.781, 9.042, 9.14], [6.597, 2.313, 10.008], [1.743, 12.819, 9.976], [7.198, 10.318, 7.093], [4.96, 1.872, 7.001], [4.484, 8.313, 13.567], [14.199, 10.261, 3.284], [9.507, 5.244, 0.878]]}}, "structure_relaxed_by_dft": {"cubic_cell_side_angstrom": 14.407, "positions_angstrom": {"As": [[10.203, 0.461, 11.263], [3.707, 11.231, 0.269], [13.601, 2.582, 5.905], [4.236, 9.113, 5.762], [8.501, 7.211, 6.845], [6.769, 13.368, 8.505], [6.172, 0.312, 1.865], [3.618, 3.711, 1.302], [12.408, 8.713, 10.818], [10.703, 4.773, 7.109], [9.189, 12.153, 13.763], [12.973, 7.22, 2.063]], "Se": [[6.271, 2.012, 12.17], [9.235, 9.749, 13.167], [5.705, 9.437, 12.001], [1.437, 4.773, 0.708], [11.537, 5.287, 14.27], [3.392, 2.166, 5.361], [10.596, 14.242, 4.172], [0.999, 0.474, 10.963], [4.011, 5.083, 3.319], [2.232, 4.223, 10.804], [13.596, 3.036, 12.597], [12.777, 5.725, 6.327], [0.429, 2.228, 8.001], [1.566, 12.882, 7.873], [12.821, 12.836, 1.616], [4.675, 6.971, 6.778], [1.976, 12.464, 1.395], [6.952, 11.887, 0.206], [10.94, 7.853, 3.215], [10.436, 7.298, 10.579], [4.6, 2.708, 9.008], [9.539, 11.272, 2.67], [11.214, 2.503, 6.466], [3.189, 8.018, 10.041], [12.89, 4.803, 9.849], [1.927, 1.208, 14.319], [4.196, 6.106, 13.031], [0.438, 6.814, 12.332], [7.718, 5.08, 13.859], [8.356, 12.283, 6.954], [6.264, 2.687, 2.372], [0.049, 11.571, 11.178], [10.017, 2.286, 12.919], [2.695, 1.597, 2.12], [6.666, 3.241, 5.925], [1.987, 9.228, 6.737], [13.761, 8.429, 8.774], [9.843, 3.573, 2.39], [1.465, 5.561, 7.525], [6.057, 8.317, 0.872], [6.772, 13.614, 3.945], [10.538, 8.511, 7.075], [12.009, 13.918, 12.603], [3.606, 13.014, 12.965], [11.223, 10.654, 9.986], [13.738, 0.161, 5.473], [9.116, 7.384, 1.771], [8.495, 0.31, 1.105], [1.779, 11.484, 3.528], [5.078, 14.058, 6.931], [13.317, 10.561, 1.171], [7.631, 9.337, 9.246], [13.088, 1.983, 1.441], [8.071, 4.215, 10.175], [7.473, 8.913, 5.385], [9.287, 5.554, 5.279], [13.312, 5.075, 3.125], [4.981, 10.676, 7.473], [3.77, 12.15, 10.792], [12.676, 11.034, 4.852], [2.502, 9.27, 13.957], [8.516, 13.219, 11.67], [0.126, 8.105, 3.716], [12.418, 13.909, 8.874], [8.025, 1.037, 8.722]], "Si": [[14.309, 0.046, 7.664], [7.069, 9.775, 13.794], [11.986, 3.951, 1.695], [13.458, 13.621, 10.888], [13.801, 6.21, 8.3], [0.117, 4.74, 11.435], [8.127, 3.376, 12.336], [0.384, 2.876, 0.133], [2.716, 7.397, 7.877], [11.465, 12.286, 3.38], [2.535, 6.367, 11.482], [8.814, 13.43, 2.978], [5.075, 3.284, 4.264], [9.884, 9.015, 9.189], [6.65, 2.424, 9.953], [1.677, 12.834, 10.167], [7.219, 10.31, 7.208], [5.082, 1.907, 6.903], [4.533, 8.28, 13.565], [14.193, 10.305, 3.263], [9.504, 5.282, 0.906]]}}, "run_times": ["melt and quench on a learned NEP in LAMMPS, and an anneal on PET-MAD-S 1.6, 6 runs (98 to 102 atoms): 1,223 to 1,292 s each on 4 vCPUs (AMD EPYC).", "r²SCAN+rVV10 relaxation in VASP, 6 runs (98 to 102 atoms): 583 to 921 s each on 16 vCPUs (AMD EPYC, Intel Xeon).", "r²SCAN response to a field in VASP, 4 runs (98 to 102 atoms): 1,661 to 3,003 s each on 16 vCPUs (AMD EPYC, Intel Xeon).", "r²SCAN+rVV10 force constants in VASP, 4 runs (98 to 102 atoms): 415 to 853 s each on 16 vCPUs (AMD EPYC, Intel Xeon).", "r²SCAN+rVV10 elastic constants in VASP, 3 runs (98 to 102 atoms): 841 to 1,149 s each on 16 vCPUs (AMD EPYC).", "HSE06 levels in VASP, 4 runs (98 to 102 atoms): 137 to 297 s each on 16 vCPUs (AMD EPYC, Intel Xeon).", "r²SCAN optical spectrum in VASP, 4 runs (98 to 102 atoms): 418 to 819 s each on 16 vCPUs (AMD EPYC, Intel Xeon).", "r²SCAN+rVV10 elastic constants in VASP, with no result, 3 runs: 858 to 1,093 s each on 16 vCPUs (AMD EPYC, Intel Xeon)."]}